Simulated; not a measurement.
{"formula": "Ba3SrNb2O9", "space_group": "P6_3/m", "property": "relaxed structure and formation energy", "method": {"name": "r²SCAN", "program": "dft", "known_error": "On oxides and halides in our tests, it missed measured formation enthalpies by 0.07 eV per atom and volumes by 1% on average. Its competing phases and elements may have used any of our builds. Put on one zero, their energies agreed within 0.13 meV per atom in nine of ten, but about one magnetic run in fifty ended in another state."}, "notes": ["A learned potential took the relaxation's first steps, and DFT finished it. No distortion of lower symmetry was looked for, except any that an order of spins or orbitals brings, so the crystal may be unstable against one.", "The hull is built from a list of measured and predicted phases of these elements, in the same method. Most of those were relaxed by a learned potential and then loosely by DFT, which in a few left the potential's cell as it was.", "In our tests the cohesive energies of 22 transition metals missed by 0.4 eV per atom on average, and a compound carries its elements' errors in proportion.", "A label such as Ba1 counts that element's sites, in the structure's order.", "The formation energy is relative to bcc Ba, fcc Sr (ferromagnetic in r²SCAN, unlike the real metal; the moments lower that metal by about 8 meV per Sr atom), bcc Nb and O₂ molecules.", "In a wide-gap oxide of Ti, V, Nb, Ta, Mo or W, the gap in r²SCAN is typically 0 to 15% below the measured edge of absorption, by our tests."], "values": {"formation_energy_eV_per_atom": -3.185, "energy_above_hull_meV_per_atom": 0, "cohesive_energy_eV_per_atom": 6.27, "band_gap_eV": 4.12, "gap_is_direct": true, "least_direct_gap_eV": 4.12, "density_g_per_cm3": 5.56, "volume_Å3_per_atom": 16.52, "magnetic_order": "none", "dimensions_of_bonding": 3, "is_polar": false, "nearest_neighbours_Å": {"Nb–O": 1.89, "Sr–O": 2.45, "Ba–O": 2.69}, "neighbours": {"Ba1": "12 O (3 at 2.77, 6 at 3.01 and 3 at 3.32 Å) [distorted BaO₁₂ anticuboctahedron]", "Ba2": "6 O (3 at 2.69 and 3 at 2.81 Å) [3 more O at 3.43 Å]", "Sr": "6 O at 2.45 Å [SrO₆ octahedron, angles 85 to 95°]", "Nb": "6 O (3 at 1.89 and 3 at 2.15 Å) [NbO₆ octahedron, uneven bonds, angles 78 to 101°]", "O1": "2 Nb at 2.15 Å (87° apart) and 4 Ba (1 at 2.77, 2 at 2.81 and 1 at 3.32 Å)", "O2": "1 Nb at 1.89 Å, 1 Sr at 2.45 Å and 2 Ba at 2.69 and 3.01 Å"}, "shortest_distances_of_other_pairs_Å": {"Nb–Nb": 2.97, "Ba–Nb": 3.54, "Ba–Sr": 3.87, "Ba–Ba": 3.97}, "lowest_mixture_of_other_formulas": [{"formula": "Ba5Nb4O15", "space_group": "P-3m1", "share_of_atoms": 0.533, "formation_energy_eV_per_atom": -3.21, "structure_is_from": "the Materials Project"}, {"formula": "Ba4Nb2O9", "space_group": "P6_3/m", "share_of_atoms": 0.333, "formation_energy_eV_per_atom": -3.145, "structure_is_from": "the Materials Project"}, {"formula": "SrO", "space_group": "Fm-3m", "share_of_atoms": 0.133, "formation_energy_eV_per_atom": -2.976, "structure_is_from": "the Materials Project"}], "energy_above_that_mixture_meV_per_atom": -28}, "measured": ["Measured at an unlisted temperature: a = 6.070 Å and c = 15.376 Å (Acta Crystallographica C 39, 829, 1983; COD 2020161). The relaxed volume is 1.0% larger. In the measured cell, the relaxed fractional coordinates put every atom within 0.06 Å of its measured place.", "Measured: volume 16.36 Å³/atom (diffraction)."], "structure": {"cell": {"a": 6.077, "c": 15.499}, "sites": [["Ba", "2a", 0, 0, 0.25], ["Ba", "4f", "1/3", "2/3", 0.122], ["Sr", "2b", 0, 0, 0], ["Nb", "4f", "1/3", "2/3", 0.654], ["O", "6h", 0.4754, 0.0425, 0.25], ["O", "12i", 0.1156, 0.354, 0.5993]], "relaxed_in": "r²SCAN", "before_relaxation": {"source": "a measured one from the Crystallography Open Database", "space_group": "P6_3/m", "cell": {"a": 6.07, "c": 15.376}, "sites": [["Ba", "2a", 0, 0, 0.25], ["Ba", "4f", "1/3", "2/3", 0.1185], ["Sr", "2b", 0, 0, 0], ["Nb", "4f", "1/3", "2/3", 0.6535], ["O", "6h", 0.4779, 0.0424, 0.25], ["O", "12i", 0.1215, 0.3554, 0.5977]]}}, "notes_on_the_results": {"notes": ["Through its 12 O, Ba1 shares faces with 6 Ba, 2 Sr and 6 Nb, and corners with 6 Ba. Through its 6 O, Ba2 shares faces with 4 Ba, edges with 3 Nb, and corners with 3 Sr and 3 Nb. Through its 6 O, Sr shares faces with 2 Ba, and corners with 6 Ba and 6 Nb. Through its 6 O, Nb shares faces with 3 Ba and 1 Nb, edges with 3 Ba, and corners with 3 Ba and 3 Sr.", "Another structure of this formula, one from the Materials Project in space group P-3m1, lies 8 meV per atom above the crystal.", "The relaxed crystal is itself among the listed phases, one from the Materials Project, and the Materials Project or the COD lists a sample in its space group.", "No moments survive from a start with parallel spins.", "The band gap is direct, at Γ. The valence bands are as high at a point near k = (0.1, 0.05, 0), to within 0.01 eV. Here k is in the reciprocal axes of the conventional cell."]}, "run_times": {"relaxation_and_ground_state": ["r²SCAN single point, 2 runs (30 atoms): 24 s (108 k-points) and 28 s (32 k-points, spin-polarised) on 4 vCPUs (Intel Xeon 6975P-C).", "r²SCAN relaxation (30 atoms, 32 k-points, 5 steps): 28 s on 4 vCPUs (Intel Xeon Platinum 8488C).", "r²SCAN single point with band energies, 3 runs (30 atoms, 32 k-points): from 8 s (bands at 21 k-points) to 12 s (bands at 51 k-points) on 16 vCPUs, summing to 31 s.", "Together these used 14 vCPU-minutes."]}}